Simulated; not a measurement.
{"series": "Capture at the levels of In_Ga–N_O in β-Ga₂O₃", "what_changes": "the charge", "about": "These values are gathered from the members' own records, and the series may have further members that aren't given here. A pair of members is compared in the methods that have both. The methods disagree on it if two put it in opposite orders, each by more than any stated margin, and it's otherwise too close to tell if one is within that margin. Signs are counted likewise. A percentage is null where the mean size is within the margin. Agreement between methods doesn't show that they're right.", "quantities": [{"quantity": "the level above the valence band, in eV", "methods_and_checks": ["DFT, in supercells of 120 to 224 sites, with the screened hybrid HSE06, r²SCAN with 1/ε∞ of exact exchange (DD-r²SCAN), the middle-range hybrid HISS and plain r²SCAN. Each has its own band edges and its own curves, along the line between the two charges' minima. A small v is a vacancy. HSE06's levels passed their lab check, missing 55 measured ones, mostly in Si, Ge and GaN, by 0.13 eV on average (10% of the gap), while HISS's and r²SCAN's failed it. HSE06's differences within a host missed by 0.14 eV, nearly their own mean size, its only three in oxides were about 0.4 eV too shallow, and no gate oxide or silicon nitride was checked."], "members": [{"member": "(+2/+1)", "note": "It lies on site 2 of Ga's 2 kinds (6 O at a mean 2.00 Å in the crystal) and site 3 of O's 3 kinds (3 Ga at a mean 1.87 Å in the crystal). +2 is never the stable charge. Its own record has further notes. It's outside the gap in r²SCAN.", "HSE06": 0.36, "DD-r²SCAN": 1.07, "HISS": 0.95, "r²SCAN": -0.41}, {"member": "(+1/0)", "note": "It lies on site 2 of Ga's 2 kinds (6 O at a mean 2.00 Å in the crystal) and site 3 of O's 3 kinds (3 Ga at a mean 1.87 Å in the crystal). Its own record has further notes.", "HSE06": 1.62, "HISS": 2.09, "r²SCAN": 0.56}]}, {"quantity": "the mean of the two charges' relaxation energies, in eV", "methods_and_checks": ["DFT, in supercells of 120 to 224 sites, with the screened hybrid HSE06, r²SCAN with 1/ε∞ of exact exchange (DD-r²SCAN), the middle-range hybrid HISS and plain r²SCAN. Each has its own band edges and its own curves, along the line between the two charges' minima. A small v is a vacancy. These missed their lab check: 20 in HSE06, mostly in GaN, were too large by 0.17 eV on average (53% of their mean), as an offset and not a factor, though changes within a host were good to 28%."], "members": [{"member": "(+2/+1)", "note": "It lies on site 2 of Ga's 2 kinds (6 O at a mean 2.00 Å in the crystal) and site 3 of O's 3 kinds (3 Ga at a mean 1.87 Å in the crystal). +2 is never the stable charge. Its own record has further notes. HSE06's and r²SCAN's rest on an extended curve.", "HSE06": 1.28, "DD-r²SCAN": 1.42, "HISS": 1.49}, {"member": "(+1/0)", "note": "It lies on site 2 of Ga's 2 kinds (6 O at a mean 2.00 Å in the crystal) and site 3 of O's 3 kinds (3 Ga at a mean 1.87 Å in the crystal). Its own record has further notes. HSE06's, DD-r²SCAN's, HISS's and r²SCAN's rest on an extended curve.", "HSE06": 3.15, "DD-r²SCAN": 3.41, "HISS": 3.7, "r²SCAN": 2.57}]}, {"quantity": "the classical barrier to capturing an electron, in eV, where the level is in the gap and the curves give one under 2.5", "methods_and_checks": ["DFT, in supercells of 120 to 224 sites, with the screened hybrid HSE06, r²SCAN with 1/ε∞ of exact exchange (DD-r²SCAN), the middle-range hybrid HISS and plain r²SCAN. Each has its own band edges and its own curves, along the line between the two charges' minima. A small v is a vacancy. These missed their lab check: half of 16 in HSE06 were 0.12 to 2.3 eV where the measured activation energy is under 0.09, so a high one doesn't show that the real capture is slow."], "members": [{"member": "(+2/+1)", "note": "It lies on site 2 of Ga's 2 kinds (6 O at a mean 2.00 Å in the crystal) and site 3 of O's 3 kinds (3 Ga at a mean 1.87 Å in the crystal). +2 is never the stable charge. Its own record has further notes."}, {"member": "(+1/0)", "note": "It lies on site 2 of Ga's 2 kinds (6 O at a mean 2.00 Å in the crystal) and site 3 of O's 3 kinds (3 Ga at a mean 1.87 Å in the crystal). Its own record has further notes. HSE06's, DD-r²SCAN's, HISS's and r²SCAN's rest on an extended curve.", "DD-r²SCAN": 0.06}]}, {"quantity": "the classical barrier to capturing a hole, in eV, where the level is in the gap and the curves give one under 2.5", "methods_and_checks": ["DFT, in supercells of 120 to 224 sites, with the screened hybrid HSE06, r²SCAN with 1/ε∞ of exact exchange (DD-r²SCAN), the middle-range hybrid HISS and plain r²SCAN. Each has its own band edges and its own curves, along the line between the two charges' minima. A small v is a vacancy. These missed their lab check: half of 16 in HSE06 were 0.12 to 2.3 eV where the measured activation energy is under 0.09, so a high one doesn't show that the real capture is slow."], "members": [{"member": "(+2/+1)", "note": "It lies on site 2 of Ga's 2 kinds (6 O at a mean 2.00 Å in the crystal) and site 3 of O's 3 kinds (3 Ga at a mean 1.87 Å in the crystal). +2 is never the stable charge. Its own record has further notes.", "DD-r²SCAN": 0.01, "HISS": 0.04}, {"member": "(+1/0)", "note": "It lies on site 2 of Ga's 2 kinds (6 O at a mean 2.00 Å in the crystal) and site 3 of O's 3 kinds (3 Ga at a mean 1.87 Å in the crystal). Its own record has further notes.", "DD-r²SCAN": 0.07}]}]}